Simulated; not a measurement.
{"formula": "MgCd2(PO4)2", "space_group": "P-1", "property": "electric field gradients and quadrupole couplings", "method": {"name": "r²SCAN", "program": "dft", "known_error": "In our tests on 74 crystals, 83 quadrupole couplings of various elements lay typically 10% from the measured ones, and within 25% four times in five, though small ones can be far off."}, "notes": ["The gradients are for atoms at rest. Vzz is the tensor's principal value of largest size. A coupling is the size of eQVzz/h, for the isotope's tabulated quadrupole moment Q (Stone, IAEA, INDC(NDS)-0833, 2021). A site's number counts its element's sites in the structure's order.", "The remaining notes are on the crystal's structure and ground state.", "The gap in r²SCAN is typically 20 to 30% too narrow, by our tests."], "caution": "Some of these results are doubtful; see the notes after them.", "structure": {"cell": {"a": 4.832, "b": 5.586, "c": 6.66, "alpha": 74.23, "beta": 84.3, "gamma": 70.25}, "sites": [["Mg", "1a", 0, 0, 0], ["Cd", "2i", 0.2892, 0.284, 0.3212], ["P", "2i", 0.3704, 0.3205, 0.7908], ["O", "2i", 0.2099, 0.6036, 0.6714], ["O", "2i", 0.2249, 0.2369, 0.0031], ["O", "2i", 0.3111, 0.697, 0.1732], ["O", "2i", 0.3598, 0.1245, 0.6663]], "relaxed_in": "r²SCAN", "starting_structure": "a calculated one from the Open Quantum Materials Database"}, "values": {"sites": {"Mg": {"Vzz_1e21_V_per_m2": 5.4, "asymmetry": 0.13, "Vzz_axis": "at 89° to its shortest bond (to O)", "isotope": "25Mg", "quadrupole_coupling_size_MHz": 26.0, "highest_NQR_line_MHz": 7.77}, "Cd": {"Vzz_1e21_V_per_m2": -7.07, "asymmetry": 0.89}, "P": {"Vzz_1e21_V_per_m2": -1.3, "asymmetry": 0.39}, "O1": {"Vzz_1e21_V_per_m2": 7.67, "asymmetry": 0.64, "isotope": "17O", "quadrupole_coupling_size_MHz": 4.75, "highest_NQR_line_MHz": 1.33}, "O2": {"Vzz_1e21_V_per_m2": 9.24, "asymmetry": 0.52, "isotope": "17O", "quadrupole_coupling_size_MHz": 5.72, "highest_NQR_line_MHz": 1.64}, "O3": {"Vzz_1e21_V_per_m2": 8.16, "asymmetry": 0.55, "isotope": "17O", "quadrupole_coupling_size_MHz": 5.05, "highest_NQR_line_MHz": 1.44}, "O4": {"Vzz_1e21_V_per_m2": 8.21, "asymmetry": 0.41, "isotope": "17O", "quadrupole_coupling_size_MHz": 5.08, "highest_NQR_line_MHz": 1.48}}}, "ground_state": {"method": "r²SCAN", "program": "dft", "energy_above_hull_meV_per_atom": 32, "magnetic_order": "none"}, "notes_on_the_results": {"notes": ["Where the asymmetry is near 1, Vzz's sign and axis say little."]}, "run_times": {"this_property": ["r²SCAN single point with electric field gradients (13 atoms, 240 k-points): 9 s on 16 vCPUs (Intel Xeon)."]}}